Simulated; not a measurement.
{"formula": "K3CeBi2Se6", "space_group": "C2/m", "property": "magnetic ground state among collinear orders", "method": {"name": "r²SCAN+rVV10", "program": "dft", "known_error": "On compounds of Ce, Yb and the actinides in our tests, it told rightly whether a magnet has a net moment or is an antiferromagnet in 29 of 41, and gave moments to 30 of 43 that have no magnetic order. Its competing phases and elements may have used any of our builds. Put on one zero, their energies agreed within 0.13 meV per atom in nine of ten, but about one magnetic run in fifty ended in another state."}, "notes": ["The moments are spins alone, and a site's is that within a sphere whose radius is about 0.4 of its atom's shortest bond.", "The values with spin–orbit coupling rest on a further run, with no atom moved and the spins started along c. All the others leave it out. A small change in Ce's spin doesn't show that the coupling matters little.", "r²SCAN leaves the 4f electron of trivalent Ce at the Fermi level, which can make an insulator a metal. A partly filled 4f shell has several states in r²SCAN, and a calculation can end in one that is up to 0.1 eV per atom above the lowest.", "The ground state's two gaps alone don't show whether spin–orbit coupling has inverted the bands.", "With spin–orbit coupling a gap in r²SCAN+rVV10 is usually too narrow, unless the bands are inverted, so it needn't be nearer the real one than the gap without.", "The moment on Ce is the spin alone, without the orbital moment, which opposes the spin and is usually larger."], "caution": "Some of these results are doubtful; see the notes after them.", "structure": {"cell": {"a": 7.444, "b": 12.894, "c": 7.985, "beta": 108.11}, "sites": [["K", "2a", 0, 0, 0], ["K", "4g", 0, 0.3328, 0], ["Ce", "2d", 0, 0.5, 0.5], ["Bi", "4h", 0, 0.1666, 0.5], ["Se", "4i", 0.2355, 0, 0.7156], ["Se", "8j", 0.2399, 0.3318, 0.7152]], "relaxed_in": "r²SCAN+rVV10", "starting_structure": "a calculated one from the Alexandria database"}, "values": {"magnetic_order": "ferromagnetic", "kind_of_order_is_decided_in_this_method": false, "net_moment_μB_per_formula_unit": 1.0, "magnetisation_T": 0.032, "site_moments_μB": {"Ce": 1.02}, "with_spin_orbit": {"sizes_of_spin_moments_μB": {"Ce": 1.01}, "net_spin_moment_μB_per_formula_unit": 0.99}, "without_it_on_the_same_k_points": {"sizes_of_spin_moments_μB": {"Ce": 1.02}, "net_spin_moment_μB_per_formula_unit": 1.0}, "list_of_orders": [{"order": "spins opposed in 2/3 of the Ce–Ce pairs at 7.44 Å and none at 7.98 Å", "energy_meV_per_magnetic_atom": -65}, {"order": "spins opposed in 2/3 of the Ce–Ce pairs at 7.44 Å and all at 7.98 Å", "energy_meV_per_magnetic_atom": -1.0}, {"order": "parallel spins", "energy_meV_per_magnetic_atom": 0}, {"order": "parallel spins with another filling of the orbitals", "energy_meV_per_magnetic_atom": 33}]}, "ground_state": {"method": "r²SCAN+rVV10", "program": "dft", "energy_above_hull_meV_per_atom": 0}, "notes_on_the_results": {"notes": ["By their coarse meshes of k-points, the list's energies can be several meV off.", "The magnetic order is undecided, since the states that were compared may fill their orbitals differently. The values are for the one that ends lowest.", "This is the lowest state found from seven collinear starts. The list's distances and energies, per Ce, are from rougher runs with fewer k-points, on the structure relaxed from parallel spins. With the full k-points, and relaxed only where that promised a gain, the best other state lies 65 meV per Ce higher. The list leaves out further states, from +0.4 up.", "The rougher runs and the final ones disagree by far more than their k-points explain, so they probably reached different fillings of the orbitals. So the differences from parallel spins in the list aren't couplings of the spins, and the order is in doubt.", "Beside the open 4f shell of trivalent Ce, the gap in r²SCAN+rVV10 usually opens at the 4f levels, and one of this size was typically a third of HSE06's in our tests."]}}